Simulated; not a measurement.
{"formula": "CrTh2N3", "space_group": "Immm", "property": "electric field gradients and quadrupole couplings", "method": {"name": "r²SCAN", "program": "dft", "known_error": "In our tests on 74 crystals, none a known magnet or with a U, 83 quadrupole couplings lay typically 10% from the measured ones, but small ones can be far off, and in four salts with nearly degenerate d orbitals Fe's Mössbauer splittings were mostly 1.6 to 3 times too large."}, "notes": ["The gradients are for atoms at rest. Vzz is the tensor's principal value of largest size. A coupling is the size of eQVzz/h, for the isotope's tabulated quadrupole moment Q (Stone, IAEA, INDC(NDS)-0833, 2021). A site's number counts its element's sites in the structure's order.", "Spin–orbit coupling is left out, which can move the gradients at and beside Th. In our tests it moved some heavy elements' by next to nothing, and Bi's in Bi₂Se₃ by over half.", "We haven't compared a gradient at Th with measurement, so the known error doesn't cover it.", "The gradients are those of the magnetic state, whose order, uneven filling of the orbitals or slight distortion can give a site a gradient or an asymmetry that the structure's symmetry forbids. Where it makes a site's atoms differ, the largest is given. An NQR line leaves out the hyperfine field of that order, which would split it.", "The remaining notes are on the crystal's structure and ground state.", "r²SCAN can give a metal moments that are too large, or that the real one lacks, and can choose the wrong order."], "caution": "Some of these results are doubtful; see the notes after them.", "values": {"sites": {"Cr": {"Vzz_1e21_V_per_m2": -8.94, "asymmetry": 0.43, "isotope": "53Cr", "quadrupole_coupling_size_MHz": 32.4, "highest_NQR_line_MHz": 16.7}, "Th": {"Vzz_1e21_V_per_m2": -15.8, "asymmetry": 0.07, "isotope": "229Th", "quadrupole_coupling_size_MHz": 1186, "highest_NQR_line_MHz": 355}, "N1": {"Vzz_1e21_V_per_m2": 0.57, "asymmetry": 0.24, "Vzz_axis": "along a", "isotope": "14N", "quadrupole_coupling_size_MHz": 0.284, "highest_NQR_line_MHz": 0.23}, "N2": {"Vzz_1e21_V_per_m2": 0.16, "asymmetry": 0.12, "Vzz_axis": "along a", "isotope": "14N", "quadrupole_coupling_size_MHz": 0.08, "highest_NQR_line_MHz": 0.062}}}, "structure": {"cell": {"a": 3.53, "b": 3.886, "c": 12.808}, "sites": [["Cr", "2a", 0, 0, 0], ["Th", "4i", 0, 0, 0.3563], ["N", "2d", 0.5, 0, 0.5], ["N", "4i", 0, 0, 0.1666]], "relaxed_in": "r²SCAN", "starting_structure": "a calculated one from the Materials Project"}, "ground_state": {"method": "r²SCAN", "program": "dft", "energy_above_hull_meV_per_atom": 0, "magnetic_order": "antiferromagnetic"}, "notes_on_the_results": {"notes": ["By Löwdin's projections, N1's p orbital along the axis of Vzz holds 1.38 electrons, and the two across it 1.39 each on average; N2's p orbital along the axis of Vzz holds 1.39 electrons, and the two across it 1.38 each on average. These counts move charge from anions to cations, so they compare only between sites with like neighbours, and to about 0.03 electron. In our tests an imbalance of under 0.2 electron followed the gradient poorly.", "At Cr and Th, a coarser mesh of k-points may change the gradient by up to a quarter, or by 0.04 × 10²¹ V/m² where it is small."]}, "run_times": {"this_property": ["r²SCAN single point with electric field gradients, 2 runs (12 atoms, spin-polarised): 18 s (525 k-points) and 36 s (1,152 k-points) on 16 vCPUs (AMD EPYC).", "r²SCAN single point (12 atoms, 525 k-points, spin-polarised): 32 s on 16 vCPUs (AMD EPYC).", "Together these used 23 vCPU-minutes."]}}